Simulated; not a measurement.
{"formula": "C5H8LiNO4", "space_group": "P1", "property": "piezoelectric response", "method": {"name": "r²SCAN+rVV10, from the Berry phases and stresses of strained cells, the Born charges and the vibrations at Γ, at 0 K, with the response to a field in r²SCAN", "program": "dft", "known_error": "In our tests of r²SCAN on three crystals like wurtzite, d₃₃ was 2 to 20% from the measured one, and a soft crystal's coefficients, or those whose electrons' and atoms' parts largely cancel, can be much further off."}, "notes": ["The H nuclei's zero-point motion is left out, and can change the response greatly where a hydrogen bond is short or a group of atoms turns easily.", "The coefficients are the independent ones of one domain, in Voigt's notation, with x along a and y in the plane of a and b. e is for a held strain, and d for a free crystal. Both change sign in the inverted crystal.", "The remaining notes are on the crystal's structure and ground state.", "The gap in r²SCAN+rVV10 is typically 20 to 30% too narrow, by our tests."], "structure": {"cell": {"a": 5.277, "b": 7.796, "c": 7.805, "alpha": 90.2, "beta": 106.76, "gamma": 95.83}, "sites": [["Li", "1a", 0.0015, 0.0018, -0.0043], ["Li", "1a", 0.2017, 0.5228, 0.4425], ["C", "1a", 0.1138, 0.8773, 0.3643], ["C", "1a", 0.181, 0.3556, 0.0857], ["C", "1a", 0.3327, 0.6692, 0.9114], ["C", "1a", 0.4161, 0.8572, 0.8875], ["C", "1a", 0.4639, 0.394, 0.0715], ["C", "1a", 0.5355, 0.587, 0.0595], ["C", "1a", 0.6825, 0.187, 0.5189], ["C", "1a", 0.7002, 0.3813, 0.5472], ["C", "1a", 0.8687, 0.9321, 0.4096], ["C", "1a", 0.9149, 0.1232, 0.4674], ["O", "1a", 0.0219, 0.2504, 0.971], ["O", "1a", 0.1254, 0.4325, 0.2078], ["O", "1a", 0.1667, 0.9427, 0.2313], ["O", "1a", 0.2351, 0.9592, 0.8536], ["O", "1a", 0.2493, 0.7747, 0.4682], ["O", "1a", 0.515, 0.44, 0.5948], ["O", "1a", 0.6535, 0.9041, 0.8979], ["O", "1a", 0.8899, 0.4762, 0.5181], ["N", "1a", 0.5006, 0.2954, 0.9189], ["N", "1a", 0.8088, 0.8225, 0.5521], ["H", "1a", 0.097, 0.1458, 0.5792], ["H", "1a", 0.1384, 0.6584, 0.9365], ["H", "1a", 0.3057, 0.6045, 0.7816], ["H", "1a", 0.3886, 0.1749, 0.8965], ["H", "1a", 0.4538, 0.3588, 0.7994], ["H", "1a", 0.495, 0.1498, 0.4143], ["H", "1a", 0.545, 0.646, 0.1887], ["H", "1a", 0.6015, 0.3501, 0.1925], ["H", "1a", 0.657, 0.1276, 0.6408], ["H", "1a", 0.6105, 0.8208, 0.5472], ["H", "1a", 0.7019, 0.2755, 0.9452], ["H", "1a", 0.734, 0.6094, 0.0418], ["H", "1a", 0.6957, 0.9113, 0.2912], ["H", "1a", 0.8421, 0.694, 0.5361], ["H", "1a", 0.9329, 0.8665, 0.676], ["H", "1a", 0.9511, 0.1958, 0.3558]], "relaxed_in": "r²SCAN+rVV10", "starting_structure": "a measured one from the Crystallography Open Database"}, "values": {"largest_longitudinal_e_C_per_m2": 0.47, "largest_longitudinal_d_pC_per_N": 8.3, "largest_shear_d_pC_per_N": 15.1, "size_of_hydrostatic_d_pC_per_N": 3.1, "largest_longitudinal_g_mV_m_per_N": 197, "largest_thickness_coupling_k2_percent": 6.7, "largest_shear_thickness_coupling_k2_percent": 6.9, "largest_clamped_film_e31f_C_per_m2": 0.35, "largest_harvesting_figure_GPa": 3.0, "e_C_per_m2": {"e11": -0.03, "e12": 0.07, "e13": 0.05, "e14": 0.01, "e15": 0.05, "e16": -0.07, "e21": -0.17, "e22": 0.47, "e23": 0.02, "e24": -0.04, "e25": 0.02, "e26": 0.01, "e31": 0.0, "e32": -0.03, "e33": 0.02, "e34": 0.0, "e35": 0.05, "e36": -0.11}, "d_pC_per_N": {"d11": -0.8, "d12": 0.1, "d13": 2.8, "d14": 0.3, "d15": 7.7, "d16": -4.1, "d21": -4.6, "d22": 7.1, "d23": -0.3, "d24": -5.1, "d25": -1.0, "d26": 1.9, "d31": 0.2, "d32": -1.4, "d33": 2.2, "d34": -0.4, "d35": 8.5, "d36": -6.1}}, "ground_state": {"method": "r²SCAN+rVV10", "program": "dft", "energy_above_hull_meV_per_atom": 85, "magnetic_order": "none"}, "notes_on_the_results": {"notes": ["Elastic constants, with the atoms free and no field: C₁₁ = 82.8, C₁₂ = 29.3, C₁₃ = 23.9, C₂₂ = 87.9, C₂₃ = 18.1, C₃₃ = 35.7, C₄₄ = 9.9, C₅₅ = 7.6 and C₆₆ = 21.3 GPa, among others.", "The longitudinal e is largest in size along (x, y, z) = (0.05, 1.00, −0.09), at +0.47 C/m². Of that, +0.05 comes from the electrons with the atoms held, and +0.42 from the atoms' shifts.", "A plate's most nearly longitudinal thickness vibration has a coupling k² of up to 6.7%, with the plate's normal along (x, y, z) = (0.12, 0.97, −0.21). Along it, the static permittivity with the cell held is 4.2, and the stiffness against stretching is 80 GPa. A shear thickness vibration's k² is up to 6.9%, with the normal along (x, y, z) = (0.30, −0.67, 0.68). Its motion is along (x, y, z) = (0.85, 0.42, 0.31), with an e of 0.19 C/m² in size and a stiffness at zero field of 13.2 GPa. The static permittivity along that normal is 4.3.", "In a film that its substrate holds in the plane, the transverse coefficient e₃₁,f, which is the charge on its faces for a stretch in the plane, is up to 0.35 C/m² in size, with the film's normal along (x, y, z) = (0.05, 0.99, −0.12). With that normal, e₃₁,f is −0.35 C/m² for a stretch along (x, y, z) = (1.00, −0.06, −0.05), against −0.10 for one across that. Of the −0.35, −0.06 comes from the electrons with the atoms held, and −0.29 from the atoms' shifts. The harvesting figure e₃₁,f²/ε is up to 3.0 GPa, with the normal along (x, y, z) = (0.05, 0.99, −0.14), where the film's relative permittivity is 4.5.", "In size, the largest longitudinal d is 8.3 pC/N, along (x, y, z) = (0.64, −0.20, 0.74). The largest voltage coefficient g of a plate with electrodes on its faces, which is d over the free crystal's permittivity, both along its normal, is 197 mV m/N, along (x, y, z) = (0.10, 0.95, −0.29). The largest shear coefficient of any cut is 15.1 pC/N in size, with the field along (x, y, z) = (0.32, −0.71, 0.62), and the shear in a plane that contains the field. The hydrostatic coefficient, which is the polarisation that an equal pressure on all sides gives, is 3.1 pC/N in size."]}, "run_times": {"this_property": ["r²SCAN+rVV10 finite-difference Γ-point phonons with their ground state (38 atoms, 32 k-points): 17 min on 16 vCPUs (Intel Xeon).", "r²SCAN DFPT permittivity and Born charges with their ground state (38 atoms, 32 k-points, further k-points of its own for the field's response): 27 s on 16 vCPUs (Intel Xeon).", "r²SCAN+rVV10 single point with Berry-phase polarisation, 13 runs (38 atoms, 80 k-points): 10 to 29 s each on 16 vCPUs, summing to 4.1 min.", "Together these used 5.7 vCPU-hours."]}}